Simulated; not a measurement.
{"title": "On bare wurtzite ZnO(10-10), CF₄ hands one F to one Zn atom, while the rest of it bonds to an O atom", "sort": "barrier of a ligand's transfer to an oxide", "process": "A model of a step in thermal atomic layer etching. Materials and reagents are varied systematically, so this pair needn't be a known or workable etch.", "equation": "O* + CF₄ → O–CF₃* + F*", "notation": "A star marks what is bound to the surface. Each gas is the one written molecule, though some would condense or form dimers, as those of Al and Ga do strongly.", "surface": "bare wurtzite ZnO(10-10). The reacting atom is one of the top Zn atoms, chosen for its low coordination. It starts with 3 O as neighbours. Only paths that hand the ligand to that atom were searched.", "series": [{"series": "On oxides, CF₄ hands one F to a metal atom, while the rest of it bonds to an O atom", "what_changes": "the surface", "here": "bare wurtzite ZnO(10-10)"}, {"series": "On bare wurtzite ZnO(10-10), a reagent hands one F to one Zn atom, while the rest of it bonds to an O atom", "what_changes": "the reagent", "here": "CF₄"}, {"series": "On bare wurtzite ZnO(10-10), MF₄ hands one F to one Zn atom, while the rest of it bonds to an O atom", "what_changes": "the central atom M", "here": "C"}], "method": {"slab": "The slab was cut from the bulk crystal, with 4 bilayers, of which the lowest 2 are held. Its back is bare and relaxed. For this record DFT relaxed all but the 64 held atoms of the slab's 128 (Zn₆₄O₆₄), in a periodic cell of 12.23 by 12.23 Å at 116° (1.34 nm²) that is 27.5 Å high.", "dft": "Plane-wave PAW DFT, with a cutoff of 570 eV (around which the plane waves fade out), the Γ point alone, Gaussian smearing of 0.02 eV and a dipole correction. Each gas is one molecule in a box, at the same cutoff. Structures were converged on r²SCAN+rVV10's own forces, to 0.03 eV/Å unless a doubt says otherwise, by our optimiser, in which a learned potential only chooses the next point. Each energy is then a single point with a search for lower electronic states, magnetic ones included. The values in HSE06-D3(BJ), rev-vdW-DF2, RPBE and ωB97M-V are such single points on r²SCAN+rVV10's structures, and not those methods' own minima or saddles. RPBE has no dispersion term, so can put a state that dispersion binds, as it does a large adsorbed molecule, far too high.", "search": "Paths were searched with the potential PET-MAD (PET-MAD-S 1.6, learned from r²SCAN without spin), with D3(BJ) added. From 32 choices of reacting atoms it relaxed 188 poses with the bonds half made, tried to climb from 7 of them to saddles, and drove the bonds from 20 other starts, and found 19 paths, repeats included. The choices were of these sorts: C goes to a bridging O of the same Zn atom; C goes to a bridging O that isn't bonded to that Zn atom. 2 of the lowest paths were then tried in DFT. The record gives one that runs downhill from the gas if there is one, and otherwise the lowest, preferring those without side reactions. Each saddle has a negative curvature in DFT, and was followed down on both sides. A lower path, or another reaction altogether, may exist. Any barrier between the gas and the path's start wasn't searched for in DFT.", "zero_point_terms": "They are harmonic, from the vibrations of 11 atoms at and around the reacting bonds, with all the others held.", "warnings": "The optimiser's points go through the program's interface for dynamics, which can warn of a trajectory's energy whenever the search jumps to an unrelated structure. A real change of electronic state at a given structure shows against its single point, and is then listed as a doubt."}, "known_errors": ["This sort of step hasn't been checked against measurements on surfaces.", "A search with twice the effort and another seed led DFT to a highest saddle or a product over 0.1 eV lower in 8 of 28 repeated cases (by up to 1.19 eV), and to another sort of outcome in 3. On bare oxides alone, it found a lower one in 4 of 7. A finer k-mesh changed 14 cases' energies by 0.003 eV on average (0.4% of their mean size), and by at most 0.01.", "Molecules and crystals passed our check of the changes between like cases, against measured or tabulated enthalpies, which include the vibrations that these energies lack. r²SCAN+rVV10's mean errors, with their shares of the enthalpies' mean size, were 0.17 eV (5%) for 19 sublimations of halides, 0.10 eV (9%) for 13 gaseous dimers and adducts, 0.31 eV (33%) for 9 gas reactions that each exchange two to four F for Cl (half of it from InF₃ alone) and 0.33 eV (35%) for 4 reactions that form gaseous acetylacetonates. In the first two groups its values mostly lie above the enthalpies. On r²SCAN+rVV10's structures the four shares were 4, 8, 50 and 52% in HSE06-D3(BJ); 11, 10, 39 and 46% in rev-vdW-DF2; 43, 42, 41 and 53% in RPBE; 4, 5, 35 and 24% in ωB97M-V.", "Energies are electronic ones, extrapolated to no smearing, with no zero-point, thermal or entropy terms and no spin–orbit coupling. They hold for this slab and coverage, and the slab's size wasn't varied for this case.", "Products in which the halogen has also taken the site of one of the surface's O weren't sought, so the series leave out the few that turned up. "], "reacting_bonds": {"site_and_mechanism": "C goes to a bridging O of the same Zn atom", "bonds_to_form": ["F131–Zn115", "C129–O123"], "bonds_to_break": ["C129–F131"], "bonds_free_to_break_or_stay": ["O123–Zn115"]}, "outcome": "One saddle was found on the path.", "values": [{"quantity": "barrier", "definition": "The energy of the saddle less that of the adsorbed complex. The path itself starts 0.05 eV above the latter, and no barrier between those two was calculated.", "eV": {"r²SCAN+rVV10": 2.16, "HSE06-D3(BJ)": 2.52, "rev-vdW-DF2": 2.03, "RPBE": 2.32, "ωB97M-V": 2.46}, "agreement": "The slab's 4 methods with dispersion span 0.49 eV, or 23% of r²SCAN+rVV10's value.", "zero_point_term_to_add_eV": {"r²SCAN+rVV10": -0.05}}, {"quantity": "saddle's energy from the gas", "definition": "The energy of the saddle less that of the reactants apart. It's negative where the saddle lies below the gas's level.", "eV": {"r²SCAN+rVV10": 1.82, "HSE06-D3(BJ)": 2.3, "rev-vdW-DF2": 1.83, "RPBE": 2.5, "ωB97M-V": 2.15}, "agreement": "The slab's 4 methods with dispersion agree on the sign, and span 0.48 eV, or 26% of r²SCAN+rVV10's value. RPBE, without dispersion, has the same sign as r²SCAN+rVV10.", "zero_point_term_to_add_eV": {"r²SCAN+rVV10": -0.03}}, {"quantity": "reverse barrier", "definition": "The energy of the saddle less that of the path's end.", "eV": {"r²SCAN+rVV10": 3.51, "HSE06-D3(BJ)": 3.77, "rev-vdW-DF2": 3.25, "RPBE": 3.29, "ωB97M-V": 3.93}, "agreement": "The slab's 4 methods with dispersion span 0.68 eV, or 19% of r²SCAN+rVV10's value.", "zero_point_term_to_add_eV": {"r²SCAN+rVV10": -0.03}}, {"quantity": "largest rise", "definition": "Each method's own largest rise from one state to a later one, between the reactants and the products, among the states that it calculated. In r²SCAN+rVV10 it's from the adsorbed complex to the saddle.", "eV": {"r²SCAN+rVV10": 2.16, "HSE06-D3(BJ)": 2.52, "rev-vdW-DF2": 2.03, "RPBE": 2.5, "ωB97M-V": 2.46}, "agreement": "The slab's 4 methods with dispersion span 0.49 eV, or 23% of r²SCAN+rVV10's value.", "zero_point_term_to_add_eV": {"r²SCAN+rVV10": -0.05}}, {"quantity": "adsorption energy", "definition": "The energy of the adsorbed complex less that of the reactants apart. It's negative where the gas binds, before it reacts. Only places near the reacting sites were searched.", "eV": {"r²SCAN+rVV10": -0.34, "HSE06-D3(BJ)": -0.23, "rev-vdW-DF2": -0.2, "RPBE": 0.18, "ωB97M-V": -0.31}, "agreement": "The slab's 4 methods with dispersion agree on the sign, and span 0.14 eV, or 41% of r²SCAN+rVV10's value. RPBE, without dispersion, has the opposite sign to r²SCAN+rVV10.", "zero_point_term_to_add_eV": {"r²SCAN+rVV10": 0.02}}, {"quantity": "reaction energy", "definition": "The energy of the path's end less that of the reactants apart. It's negative where the step releases energy. The product is the minimum in which this path ends, and may not be the lowest.", "eV": {"r²SCAN+rVV10": -1.7, "HSE06-D3(BJ)": -1.47, "rev-vdW-DF2": -1.42, "RPBE": -0.79, "ωB97M-V": -1.78}, "agreement": "The slab's 4 methods with dispersion agree on the sign, and span 0.36 eV, or 21% of r²SCAN+rVV10's value. RPBE, without dispersion, has the same sign as r²SCAN+rVV10.", "zero_point_term_to_add_eV": {"r²SCAN+rVV10": 0.0}}], "rate_constants": {"about": "log₁₀ of rates in s⁻¹ over one saddle at one site, by harmonic transition-state theory. Each takes its method's energies, and r²SCAN+rVV10's quantum vibrations of the atoms that the zero-point terms cover, with those under 50 cm⁻¹ raised to that. The spread is that of the methods with dispersion. It isn't the whole error, since tunnelling, other paths, anharmonic motion and the other atoms' entropy are left out. None is given where a barrier is too low for the theory, or from a molecule that the method binds by under 3kT. They haven't been checked against measurements, and aren't rates of growth or etching.", "tables": [{"of": "From the gas over the saddle. It's for a free site and an ideal gas at 1 Torr, and holds while adsorbed molecules mostly desorb again. None is given where they would mostly fill the site.", "rates": [{"celsius": 150, "log10_per_second": {"r²SCAN+rVV10": -19.7, "HSE06-D3(BJ)": -25.5, "rev-vdW-DF2": -19.9, "RPBE": -27.9, "ωB97M-V": -23.7}, "spread_in_decades": 5.8}, {"celsius": 250, "log10_per_second": {"r²SCAN+rVV10": -15.5, "HSE06-D3(BJ)": -20.1, "rev-vdW-DF2": -15.7, "RPBE": -22.1, "ωB97M-V": -18.7}, "spread_in_decades": 4.6}, {"celsius": 350, "log10_per_second": {"r²SCAN+rVV10": -12.6, "HSE06-D3(BJ)": -16.5, "rev-vdW-DF2": -12.7, "RPBE": -18.1, "ωB97M-V": -15.3}, "spread_in_decades": 3.9}]}, {"of": "From the adsorbed complex over the saddle. The molecule can desorb instead, so this doesn't rank gases by how readily they react.", "rates": [{"celsius": 150, "log10_per_second": {"r²SCAN+rVV10": -13.3, "HSE06-D3(BJ)": -17.7, "rev-vdW-DF2": -11.8, "RPBE": null, "ωB97M-V": -17.0}, "spread_in_decades": 5.9}, {"celsius": 250, "log10_per_second": {"r²SCAN+rVV10": -8.5, "HSE06-D3(BJ)": -12.0, "rev-vdW-DF2": -7.3, "RPBE": null, "ωB97M-V": -11.4}, "spread_in_decades": 4.7}, {"celsius": 350, "log10_per_second": {"r²SCAN+rVV10": -5.2, "HSE06-D3(BJ)": -8.2, "rev-vdW-DF2": -4.2, "RPBE": null, "ωB97M-V": -7.7}, "spread_in_decades": 4.0}]}, {"of": "Backwards from the path's end over the saddle.", "rates": [{"celsius": 150, "log10_per_second": {"r²SCAN+rVV10": -28.6, "HSE06-D3(BJ)": -31.6, "rev-vdW-DF2": -25.5, "RPBE": -25.9, "ωB97M-V": -33.5}, "spread_in_decades": 8.0}, {"celsius": 250, "log10_per_second": {"r²SCAN+rVV10": -20.6, "HSE06-D3(BJ)": -23.1, "rev-vdW-DF2": -18.1, "RPBE": -18.5, "ωB97M-V": -24.6}, "spread_in_decades": 6.5}, {"celsius": 350, "log10_per_second": {"r²SCAN+rVV10": -15.2, "HSE06-D3(BJ)": -17.3, "rev-vdW-DF2": -13.1, "RPBE": -13.4, "ωB97M-V": -18.6}, "spread_in_decades": 5.5}]}]}, "notes": ["A separate search over sites and conformers found no product of this equation alone that lies more than 0.05 eV below this path's."], "states": {"about": "All of these are r²SCAN+rVV10's, unless a key names another method. An atom's number is its place in the cell, and a bonded neighbour is any atom within about 1.3 times the sum of the covalent radii, which at a saddle can be a mere contact. Energies count from the surface before the step, with any arriving gas far away. An imaginary wavenumber is from DFT's curvature along a direction that the optimiser's model gave, so its size is a lower limit. A slab's gap and edges are those of the whole thin slab at its k-points, surface states and underside included, so they aren't the material's own. Where a molecule has no bound empty level, its LUMO is a state of its box. The dipole is the whole cell's, and is positive where its positive end is on top.", "in_order": [{"state": "the surface before the step", "is": "a minimum", "lengths_Å": {"O123–Zn115": 1.84}, "bonded_neighbours_Å": {"Zn115": "O123 1.84, O107 1.91, O110 1.91", "O123": "Zn115 1.84, Zn99 1.91, Zn102 1.91"}, "bader_charges_e": {"Zn115": 1.25, "O123": -1.24}, "gap_eV": {"r²SCAN+rVV10": 1.26, "HSE06-D3(BJ)": 2.55}, "band_edges_from_the_vacuum_eV": {"r²SCAN+rVV10": {"highest_filled": -5.9, "lowest_empty": -4.64}, "HSE06-D3(BJ)": {"highest_filled": -6.71, "lowest_empty": -4.16}}, "dipole_e_Å": -0.02}, {"state": "the arriving gas", "is": "a molecule of CF₄", "lengths_Å": {"C129–F131": 1.32}, "bonded_neighbours_Å": {"C129": "F133 1.32, F132 1.32, F131 1.32, F130 1.32", "F131": "C129 1.32"}, "bader_charges_e": {"C129": 2.66, "F131": -0.66}, "homo_lumo_gap_eV": {"r²SCAN+rVV10": 10.79, "HSE06-D3(BJ)": 11.87}}, {"state": "the adsorbed complex", "is": "a minimum off the path, the lowest that was found with the gas whole, which may lie at another site", "energy_eV": -0.34, "lengths_Å": {"C129–F131": 1.31, "F133–Zn115": 2.52, "F130–Zn103": 3.15}, "bonded_neighbours_Å": {"Zn103": "O127 1.91, O128 1.91, O110 1.97, O95 2.05", "Zn115": "O123 1.85, O110 1.92, O107 1.92", "C129": "F131 1.31, F132 1.32, F130 1.32, F133 1.35", "F130": "C129 1.32", "F131": "C129 1.31", "F133": "C129 1.35"}, "bader_charges_e": {"Zn103": 1.29, "Zn115": 1.27, "C129": 2.66, "F130": -0.67, "F131": -0.67, "F133": -0.68, "sum over the atoms from the gas": -0.02}, "gap_eV": {"r²SCAN+rVV10": 1.27, "HSE06-D3(BJ)": 2.56}, "dipole_e_Å": 0.1}, {"state": "the path's start", "is": "a minimum", "energy_eV": -0.29, "lengths_Å": {"F131–Zn115": 2.49, "C129–O123": 3.25, "C129–F131": 1.35, "O123–Zn115": 1.85}}, {"state": "the saddle", "is": "a saddle", "energy_eV": 1.82, "lengths_Å": {"F131–Zn115": 1.95, "C129–O123": 2.07, "C129–F131": 1.81, "O123–Zn115": 1.93}, "angles_deg": {"C129–F131–Zn115": 108, "O123–Zn115–F131": 76, "F131–C129–O123": 76, "Zn115–O123–C129": 99}, "imaginary_wavenumber_per_cm": 328, "bonded_neighbours_Å": {"Zn115": "O110 1.93, O123 1.93, O107 1.94, F131 1.95", "O123": "Zn115 1.93, Zn102 1.93, Zn99 1.94", "C129": "F133 1.30, F130 1.32, F132 1.35", "F131": "Zn115 1.95"}, "bader_charges_e": {"Zn115": 1.34, "O123": -1.14, "C129": 2.31, "F131": -0.61, "sum over the atoms from the gas": -0.26}, "gap_eV": {"r²SCAN+rVV10": 1.27, "HSE06-D3(BJ)": 2.56}, "dipole_e_Å": -0.11}, {"state": "the path's end", "is": "a minimum", "energy_eV": -1.7, "lengths_Å": {"F131–Zn115": 1.9, "C129–O123": 1.32, "C129–F131": 3.07, "O123–Zn115": 2.3}, "bonded_neighbours_Å": {"Zn115": "F131 1.90, O107 1.92, O110 1.94, O123 2.30", "O123": "C129 1.32, Zn99 2.11, Zn102 2.13, Zn115 2.30", "C129": "O123 1.32, F133 1.33, F130 1.34, F132 1.40", "F131": "Zn115 1.90, Zn118 2.08"}, "bader_charges_e": {"Zn115": 1.36, "O123": -1.27, "C129": 2.5, "F131": -0.75, "sum over the atoms from the gas": -0.25}, "gap_eV": {"r²SCAN+rVV10": 1.29, "HSE06-D3(BJ)": 2.59}, "dipole_e_Å": -0.26, "other_bonds_since_the_reactants": "Zn118–F131 formed"}]}, "structures": {"about": "Positions in Å of the reacting groups and the atoms that hold them, with the vacuum along +z. The minima and saddles are r²SCAN+rVV10's. The slab is periodic in its plane, so two bonded atoms may be printed a cell apart.", "the path's start": "Zn99 -1.03 8.23 14.50; Zn102 -2.73 5.49 14.50; O107 -3.77 9.94 14.34; O110 -5.48 7.19 14.35; Zn115 -3.94 8.14 14.98; Zn118 -5.63 5.39 14.97; O123 -2.40 7.18 15.31; C129 -3.35 8.14 18.27; F130 -3.74 8.53 19.46; F131 -3.98 8.90 17.35; F132 -2.05 8.30 18.14; F133 -3.69 6.88 18.07", "the saddle": "Zn99 -1.02 8.25 14.43; Zn102 -2.76 5.47 14.46; O107 -3.77 9.94 14.34; O110 -5.46 7.20 14.37; Zn115 -4.03 8.21 15.17; Zn118 -5.65 5.40 14.98; O123 -2.39 7.18 15.28; C129 -2.15 7.18 17.33; F130 -1.98 7.84 18.46; F131 -3.54 8.31 17.05; F132 -0.87 6.92 16.98; F133 -2.82 6.09 17.50", "the path's end": "Zn99 -0.98 8.32 14.38; Zn102 -2.82 5.37 14.36; O107 -3.77 9.84 14.49; O110 -5.50 7.20 14.15; Zn115 -4.40 8.25 15.36; Zn118 -5.63 5.61 15.32; O123 -2.38 7.15 15.44; C129 -2.02 6.95 16.69; F130 -2.25 8.02 17.47; F131 -5.08 7.07 16.69; F132 -0.64 6.72 16.78; F133 -2.58 5.89 17.26"}, "run_times": ["search for a molecule's low forms with the learned potential OrbMol-v2 (5 atoms): 15 s on 8 vCPUs (AMD EPYC).", "search for the step's paths with the learned potential PET-MAD and D3(BJ) (133 atoms): 1,572 s on 16 vCPUs (Intel Xeon).", "r²SCAN+rVV10 relaxation, with the learned potential PET-MAD choosing the steps, 9 runs (128 to 133 atoms): 52 to 176 s each on 16 vCPUs (AMD EPYC, Intel Xeon).", "r²SCAN+rVV10 single point, with a search for lower electronic states, 12 runs (128 to 133 atoms): 63 to 225 s each on 16 vCPUs (AMD EPYC, Intel Xeon).", "r²SCAN+rVV10 relaxation of a molecule in the DFT code, with the learned potential PET-MAD choosing the steps (5 atoms): 14 s on 8 vCPUs (AMD EPYC).", "r²SCAN+rVV10 single point of a molecule in the DFT code, with a search for lower electronic states (5 atoms): 13 s on 8 vCPUs (AMD EPYC).", "r²SCAN+rVV10 search for saddles and their ends in the DFT code, with the learned potential PET-MAD choosing the steps (133 atoms): 753 s on 16 vCPUs (AMD EPYC).", "search for the lowest product with the learned potential PET-MAD and D3(BJ) (133 atoms): 494 s on 16 vCPUs (AMD EPYC).", "rev-vdW-DF2 single point of a molecule in the DFT code, with a search for lower electronic states (5 atoms): 12 s on 8 vCPUs (AMD EPYC).", "RPBE single point of a molecule in the DFT code, with a search for lower electronic states (5 atoms): 7 s on 8 vCPUs (AMD EPYC).", "HSE06-D3(BJ) single point of a molecule in the DFT code, with a search for lower electronic states (5 atoms): 15 s on 8 vCPUs (AMD EPYC).", "ωB97M-V single point of a molecule in the DFT code, with a search for lower electronic states (5 atoms): 33 s on 8 vCPUs (AMD EPYC).", "rev-vdW-DF2 single point, with a search for lower electronic states (128 atoms): 81 s on 16 vCPUs (AMD EPYC).", "RPBE single point, with a search for lower electronic states (128 atoms): 42 s on 16 vCPUs (AMD EPYC).", "HSE06-D3(BJ) single point, with a search for lower electronic states (128 atoms): 13 s on one H200.", "ωB97M-V single point, with a search for lower electronic states (128 atoms): 25 s on one H200.", "rev-vdW-DF2 single points on 3 structures in the DFT code, with a search for lower electronic states (133 atoms): 214 s on 16 vCPUs (AMD EPYC).", "RPBE single points on 3 structures in the DFT code, with a search for lower electronic states (133 atoms): 122 s on 16 vCPUs (AMD EPYC).", "HSE06-D3(BJ) single points on 3 structures in the DFT code, with a search for lower electronic states (133 atoms): 42 s on one H200.", "ωB97M-V single points on 3 structures in the DFT code, with a search for lower electronic states (133 atoms): 76 s on one H200.", "r²SCAN+rVV10 force constants by finite differences in the DFT code, 4 runs (128 to 133 atoms): 865 to 988 s each on 16 vCPUs (AMD EPYC, Intel Xeon).", "r²SCAN+rVV10 force constants by finite differences in the DFT code (5 atoms): 62 s on 8 vCPUs (AMD EPYC)."]}